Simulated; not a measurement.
{"formula": "Hf3Ru4Ga", "space_group": "R-3m", "property": "Mössbauer parameters", "of": {"nucleus": "99Ru"}, "method": {"name": "r²SCAN", "program": "dft", "known_error": "In our tests its isomer shifts missed 11 measured ones by 0.06 mm/s on average, of a range of 1.9."}, "notes": ["The parameters are for atoms at rest. Velocities are for the γ ray of 89.4 keV. The coupling is eQVzz, for the excited level's tabulated quadrupole moment Q of +231 mb (Stone, IAEA, INDC(NDS)-0833, 2021). A site's number counts its element's sites in the structure's order.", "The isomer shift is against Ru metal, from the density at the nucleus by a straight line that is fitted to the measured shifts of 11 sites. Four of those are complex ions, which we calculated in salts of our own choice. We haven't compared this nucleus's calculated couplings with measured ones.", "Spin–orbit coupling is left out, which can move the gradients at and beside Hf. In our tests it moved some heavy elements' by next to nothing, and Bi's in Bi₂Se₃ by over half."], "structure": {"cell": {"a": 4.499, "c": 21.899}, "sites": [["Hf", "3a", 0, 0, 0], ["Hf", "6c", 0, 0, 0.2449], ["Ru", "6c", 0, 0, 0.1237], ["Ru", "6c", 0, 0, 0.3757], ["Ga", "3b", 0, 0, 0.5]], "relaxed_in": "r²SCAN", "starting_structure": "a guess, made by putting other elements into another crystal's structure, and relaxing or resizing it with learned potentials"}, "values": {"sites": {"Ru1": {"isomer_shift_mm_per_s": -0.33, "quadrupole_coupling_mm_per_s": 0.41, "Vzz_1e21_V_per_m2": 5.33, "asymmetry": 0, "Vzz_axis": "along c (towards a neighbouring Hf)"}, "Ru2": {"isomer_shift_mm_per_s": -0.2, "quadrupole_coupling_mm_per_s": -0.04, "Vzz_1e21_V_per_m2": -0.46, "asymmetry": 0, "Vzz_axis": "along c (along its bonds to Ga and Hf)"}}, "mean_isomer_shift_mm_per_s": -0.26}, "ground_state": {"method": "r²SCAN", "program": "dft", "energy_above_hull_meV_per_atom": 0, "magnetic_order": "none"}, "notes_on_the_results": {"notes": ["By Löwdin's projections, Ru1's d orbitals hold 7.49 electrons, and dxy + dx²−y² − (dxz + dyz)/2 − dz² is +0.03, with z along the axis of Vzz; Ru2's d orbitals hold 7.43 electrons, and dxy + dx²−y² − (dxz + dyz)/2 − dz² is +0.01, with z along the axis of Vzz. These counts move charge from anions to cations, so they compare only between sites with like neighbours, and to about 0.03 electron. A positive imbalance makes Vzz more positive, but uneven p orbitals, which aren't counted, often outweigh it."]}, "run_times": {"this_property": ["r²SCAN single point with electric field gradients (8 atoms, 2,916 k-points): 18 s on 16 vCPUs (AMD EPYC).", "r²SCAN single point with electric field gradients (8 atoms, 1,372 k-points): 29 s on 4 vCPUs (AMD EPYC).", "r²SCAN single point (8 atoms, 864 k-points): 30 s on 4 vCPUs (AMD EPYC).", "Together these used 8.7 vCPU-minutes."]}}